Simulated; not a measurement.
{"formula": "LaBr3", "space_group": "Cmcm", "property": "refractive index and optical absorption", "method": {"name": "r²SCAN+rVV10 by independent particles, moved to HSE06's gap, without excitons, local fields, phonons or spin–orbit coupling", "program": "dft", "known_error": "In our tests on 54 crystals with direct gaps over 1.2 eV, it missed the refractive index measured below the gap by 3% on average, while Abbe numbers were about a quarter too high, and absorption near the edge was often only half the measured."}, "notes": ["Local fields would lower the index and the absorption most for light polarised perpendicular to its layers. In our tests on four layered semiconductors, that index less the one within the layers was 0.2 to 0.6 too high, so a large birefringence may be half the real one, and a small one many times too small or of the wrong sign. r²SCAN+rVV10 misplaces the f levels of La, so the transitions from or to them are unreliable.", "The onsets share the error of HSE06's gap. In our tests on 150 semiconductors to which it gave 1 to 4 eV, HSE06 missed the measured gap by 0.3 eV on average, and was up to about 1 eV too narrow in ionic ones.", "Coordinates of k are in the reciprocal axes of the conventional cell.", "The remaining notes are on the crystal's structure and ground state.", "The gap of a halide in r²SCAN+rVV10 is typically 25 to 35% too narrow, by our tests."], "caution": "Some of these results are doubtful; see the notes after them.", "values": {"refractive_index_at_long_wavelengths": 2.06, "electronic_permittivity": 4.23, "refractive_index_at_589_nm": 2.12, "refractive_index_at_589_nm_by_polarisation": {"along a": 2.17, "along b": 2.06, "along c": 2.13}, "birefringence_at_long_wavelengths": 0.095, "birefringence_at_589_nm": 0.105, "abbe_number": 23, "onset_of_direct_absorption_at_1_per_μm_eV": 4.27, "onset_above_band_gap_eV": 0.45, "onset_of_direct_absorption_at_10_per_μm_eV": 4.64, "direct_absorption_at_589_nm_per_μm": 0, "efficiency_of_an_ideal_solar_cell_0.5_μm_thick_by_direct_absorption_percent": 0.0}, "measured": ["Measured on LaBr3 (P63/m): refractive index 2.05 (Ce-doped)."], "structure": {"cell": {"a": 4.258, "b": 12.436, "c": 9.263}, "sites": [["La", "4c", 0, 0.2453, 0.25], ["Br", "4c", 0, 0.5781, 0.25], ["Br", "8f", 0, 0.143, 0.5636]], "relaxed_in": "r²SCAN+rVV10", "starting_structure": "a calculated one from the Alexandria database"}, "ground_state": {"method": "r²SCAN+rVV10", "program": "dft", "energy_above_hull_meV_per_atom": 15, "magnetic_order": "none"}, "notes_on_the_results": {"notes": ["Every transition is moved up by 0.66 eV, which makes the least direct gap 4.06 eV, as in HSE06. The band gap in HSE06 is 3.83 eV, and without phonons nothing is absorbed between the two.", "The transition across r²SCAN+rVV10's least direct gap, at the zone-boundary point k = (0, 1, 0), is forbidden or nearly so: its Kane energy 2|p|²/m is under 0.01 eV. The first transition at that point whose mean Kane energy is 1 eV or more lies 1.18 eV higher.", "Some polarisation reaches 1 per μm at 4.21 eV, and at 4.36 eV all of them do, a spread of 0.15 eV. By axis, it is first reached at 4.29 eV along a, 4.36 eV along b and 4.21 eV along c.", "Up to 11 eV, the mean ε₂, smoothed by 0.1 eV, has a peak of 7.6 at 7.2 eV.", "Spin–orbit coupling, which is left out, narrows the least direct gap by 0.06 eV, and may move the onsets by as much.", "The remaining notes are on the crystal's structure and ground state.", "The crystal lies 15 meV per atom above another structure of this formula, a measured one (COD 1540318) in space group P6_3/m."]}, "run_times": {"this_property": ["HSE06 single point with band energies (8 atoms, 24 k-points, bands at 3 k-points): 14 s on 16 vCPUs (Intel Xeon).", "r²SCAN+rVV10 single point with independent-particle optics (8 atoms, 80 k-points, 40-point k-mesh for the optics, 100 bands, k·p interpolation between the k-points): 75 s on 4 vCPUs (Intel Xeon).", "r²SCAN+rVV10 single point with independent-particle optics (8 atoms, 80 k-points, 1 k-point for the optics, 43 empty bands): 19 s on 4 vCPUs (Intel Xeon).", "Together these used 10 vCPU-minutes."]}}